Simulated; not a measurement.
{"step": "(Cp)* → cyclo[CCHCHCHCH]* + H*", "covered_by": "Si*, 20 in the cell, or 12.6 a nm²", "abbreviations": {"Cp": "cyclopentadienyl, C5H5"}, "face": "MnP-type RhSi(011)", "about": "Part of a network of reactions for the thermal atomic layer deposition of RhSi on itself. The slab was cut from the crystal at rev-vdW-DF2's lattice (a = 5.570, b = 3.107, c = 6.393 Å), and is 7.0 Å thick, with its lowest 50% of atoms held and Si outermost. In rev-vdW-DF2 it had the lowest surface energy of 38 endings of 9 low-index faces that aren't polar, each in its smallest cell, at chemical potentials midway between those of the film's equilibria with its two neighbouring solids. In rev-vdW-DF2's tests of this slab with Cl, CO and an adatom, a finer k-mesh than the energies' moved an energy of adsorption by up to 0.02 eV (1.2%), and more held layers by 0.05 eV (3.8%), where the percentages are of those energies' mean size. The film is taken to be this form of the crystal, though it may grow in another, or be amorphous.", "method": "Plane-wave PAW DFT in our DFT code. rev-vdW-DF2 made the structures and vibrations, from starts that learned potentials proposed, and r²SCAN+rVV10, optB88-vdW and RPBE are single points on those structures. optB88-vdW is close kin to rev-vdW-DF2, so their agreement shows little. RPBE has no dispersion, so it binds large fragments too weakly, to the slab and to each other. A star marks what is adsorbed. Energies are electronic, with no zero-point energy unless they say so. PET-MAD ran with D3 dispersion. The slab is Rh48Si48, with its lowest 48 atoms held, in a cell of 1.58 nm² by 25 Å, with a dipole correction. Its k-mesh is 2×2 shifted for structures and 2×2 shifted for energies, which are extrapolated from a Gaussian smearing of 0.2 eV. Each energy had a search for lower electronic states. rev-vdW-DF2's also tested for a magnet, and the other methods have spin only where it found one. In a bond or a structure the slab's atoms are marked (s) and the layer's (l), and z is from the slab's highest atom under the layer alone. Atoms count as bonded within 1.22 times the sum of their covalent radii plus 0.1 Å, and hollows of different stacking aren't told apart. Wavenumbers are with the slab held still, so by the reduced mass the stretch of a bond to one of its atoms is too low, by up to about half where that atom is much the lighter. The layer is held still too, so the stretch of a heavy atom's bond to one of its light atoms can be several times too low. The layer serves as the surface. Its atoms stay near their places in the lowest arrangement found in which all touch the slab, and none of the slab's moves by over about 1.8 Å. Each energy is taken against that layer alone. Whatever the equation names is added to the whole layer. Whether such a layer would form, or last at a process's temperature, isn't tested here. Each reactant and product is at its lowest found, in a cell of its own with the whole layer.", "the_layer_alone_in_rev-vdW-DF2": {"copies_by_their_bonds": {"Si to 2 Rh and 1 Si": 8, "Si to 1 Rh and 1 Si": 7, "Si to 1 Si": 3, "Si to 2 Rh": 1, "Si to 1 Rh and 2 Si": 1}, "contacts_of_bonding_length_between_copies": {"Si–Si": 27}}, "search": "The learned potential PET-MAD began 18 scans and 40 guesses with the bonds half made, and refined the lowest. DFT tried 1 of its lowest paths, and a lower one may exist. Moves between sites are taken to be faster than the step.", "known_errors": ["Against 15 barriers of small molecules on Ru, Rh, Ir and NiAl, derived from measurements (three are those of functionals that match molecular beams, one of them RPBE), the mean absolute error was 0.41 eV (46% of the mean size) in rev-vdW-DF2, 0.50 (55%) in r²SCAN+rVV10, 0.35 (39%) in optB88-vdW and 0.16 (18%) in RPBE. On average rev-vdW-DF2 put the 7 from the gas 0.56 eV (77%) too low, the 5 splittings on the surface 0.29 eV (31%) too low and the 3 recombinations 0.28 eV (22%) too high. In rev-vdW-DF2, 29 differences between them of over 0.2 eV (0.87 on average) were 58% off, and 86% had the right sign. So rev-vdW-DF2 missed our pass mark (0.2 eV and 25%, with differences under 50% off and 85% right in sign). RPBE met it. Trends between faces are barely tested. No measured case had a halogen, a precursor or a large ligand, or was on Mo or a silicide.", "That check is of clean faces. Among spectators only two values were checked, water's binding among O on Ru and CO's barrier to burning among O on Rh (with 0.44 of a layer, against the measured 0.5), and the mean absolute error was 0.18 eV (20% of the mean size) in rev-vdW-DF2, 0.33 (37%) in r²SCAN+rVV10, 0.18 (21%) in optB88-vdW and 0.27 (30%) in RPBE. These are too few for a pass.", "A lower arrangement may exist. A fragment that is no step's reactant has seldom had such a start.", "Of 161 random states and tops on covered faces, a search twice as long from another seed found one lower by over 0.1 eV for 29 (18%), by 1.12 eV at most, and only a higher one for 25. It found one for 1 of the 2 that had none.", "In 14 random cases with no spin in the narrower cells, VASP's r²SCAN+rVV10 gave the saddles' heights over their two ends within 0.008 eV of this program's on average (1.0% of their mean size), and 0.04 eV at worst."], "outcome": "The top is a saddle that was converged on DFT's forces, with a negative curvature along its mode. DFT relaxations from its two sides gave the structures before and after it. Those could stop at 0.05 eV/Å, so either may be a shelf and no true minimum.", "top_above_the_reactants_eV": {"covered": {"rev-vdW-DF2": 1.25, "r²SCAN+rVV10": 1.41, "optB88-vdW": 1.24, "RPBE": 1.3, "range": "0.17 eV, 13% of their mean size (0.17 eV without RPBE)"}, "clean": {"rev-vdW-DF2": 1.19, "r²SCAN+rVV10": 1.31, "optB88-vdW": 1.27, "RPBE": 1.39}}, "top_above_the_products_eV": {"covered": {"rev-vdW-DF2": 1.34, "r²SCAN+rVV10": 1.47, "optB88-vdW": 1.44, "RPBE": 1.61, "range": "0.27 eV, 18% of their mean size (0.13 eV without RPBE)"}, "clean": {"rev-vdW-DF2": 0.89, "r²SCAN+rVV10": 1.11, "optB88-vdW": 0.99, "RPBE": 1.0}}, "reaction_energy_eV": {"covered": {"rev-vdW-DF2": -0.09, "r²SCAN+rVV10": -0.07, "optB88-vdW": -0.2, "RPBE": -0.31, "range": "0.24 eV, 143% of their mean size (0.13 eV without RPBE)", "signs": "agree"}, "clean": {"rev-vdW-DF2": 0.29, "r²SCAN+rVV10": 0.2, "optB88-vdW": 0.28, "RPBE": 0.39}}, "rise_of_the_top_from_the_clean_face_eV": {"rev-vdW-DF2": 0.15, "r²SCAN+rVV10": -0.04, "optB88-vdW": 0.08, "RPBE": 0.13, "range": "0.19 eV, of values near zero (0.19 eV without RPBE)", "signs": "differ"}, "rates": {"about": "By transition-state theory, at kT/h over the highest in free energy of the top and the two sides, with no tunnelling, diffusion or count of equivalent paths. Where two fragments meet, a constant is per site, and is to be multiplied by both coverages. The adsorbate's atoms vibrate harmonically on a rigid slab, with imaginary modes and those under 50 cm⁻¹ raised to that, which understates the entropy of what is loosely bound. They leave out the layer's own vibrations and the entropy of its arrangements.", "°C": [200, 300, 400], "forward": {"rev-vdW-DF2_zero_point_change_to_the_top_eV": -0.2, "rev-vdW-DF2_prefactor_over_the_top_at_300_°C_per_s": "3.1e+13", "log10_rate_constant_per_s": {"rev-vdW-DF2": [2.2, 4.3, 5.7], "r²SCAN+rVV10": [0.6, 2.9, 4.6], "optB88-vdW": [2.3, 4.4, 5.8], "RPBE": [1.7, 3.8, 5.4], "range": [1.7, 1.5, 1.2], "range_without_RPBE": [1.7, 1.5, 1.2]}}, "backward": {"rev-vdW-DF2_zero_point_change_to_the_top_eV": -0.09, "rev-vdW-DF2_prefactor_over_the_top_at_300_°C_per_s": "3.6e+12", "log10_rate_constant_per_s": {"rev-vdW-DF2": [-0.8, 1.6, 3.2], "r²SCAN+rVV10": [-2.2, 0.4, 2.2], "optB88-vdW": [-1.9, 0.7, 2.5], "RPBE": [-3.7, -0.8, 1.2], "range": [2.9, 2.4, 2.0], "range_without_RPBE": [1.4, 1.2, 1.0]}}}, "in_rev-vdW-DF2": {"apart": {"(Cp)*": "C to 1 Si (×3)", "cyclo[CCHCHCHCH]*": "C to 1 Si (×2)", "H*": "H to 1 Si"}, "along_the_path": {"before": {"eV_against_the_top_on_the_structures_mesh": -0.11, "parting_C7–H8_Å": 1.15, "bonded": "C to 1 Si (×2)"}, "top": {"eV_against_the_top_on_the_structures_mesh": 0.0, "parting_C7–H8_Å": 1.39, "bonded": "C to 1 Si (×2); H to 1 Si"}, "after": {"eV_against_the_top_on_the_structures_mesh": -0.54, "parting_C7–H8_Å": 2.34, "bonded": "C to 1 Si (×2); H to 1 Si"}}, "at_the_top": {"bonds_to_the_slab_Å": {"C5–Si(l)": [1.91], "C7–Si(l)": [1.9], "H8–Si(s)": [1.77]}, "own_bonds_Å": {"C1–C3": 1.38, "C3–C5": 1.48, "C5–C7": 1.53, "C7–H8": 1.39, "C1–C9": 1.42, "C7–C9": 1.42}, "bader_charge_e": -1.36, "bader_charges_e": {"C1": -0.02, "C3": -0.05, "C5": -0.63, "C7": -0.69, "C9": -0.03}, "work_function_eV": {"the_layer_alone": 4.66, "with_it": 4.42}, "wavenumbers_cm-1": "894i 85 122 194 265 273 369 543 654 713 790 801 844 896 911 951 980 1015 1022 1065 1086 1142 1184 1320 1374 1469 2732 3095 3111 3129", "structure_Å": "C1 0.00 0.00 4.46; H2 -0.40 0.06 5.47; C3 0.34 -1.16 3.80; H4 0.28 -2.17 4.19; C5 0.87 -0.82 2.46; H6 1.96 -1.09 2.42; C7 0.71 0.69 2.35; H8 -0.33 1.02 1.49; C9 0.26 1.12 3.62; H10 0.07 2.16 3.90; Si(l) 0.21 -1.77 0.95; Si(l) 1.96 1.61 1.24; Si(s) -0.99 1.52 -0.08"}}, "doubts": ["Some of these results are doubtful; see the notes after them."], "notes_on_the_results": {"doubts": ["(Cp)* moves distant atoms of the slab or the layer by up to 0.58 Å, so its energy may include a change of the face itself.", "cyclo[CCHCHCHCH]* moves an atom of the slab or the layer by 1.39 Å, so it doesn't simply lie on the face as that was cut.", "The top moves an atom of the slab or the layer by 0.94 Å, so it doesn't simply lie on the face as that was cut."]}, "run_times": ["a search for a fragment's layers with the learned potential PET-MAD (132 atoms): 6,828 s on 16 vCPUs (AMD EPYC).", "anneals by molecular dynamics, and relaxations with a learned potential, and not DFT (116 atoms): 104 s on one shared H100.", "relaxations with a learned potential, and not DFT (116 atoms): 1 s on one shared H100.", "rev-vdW-DF2 relaxation of a slab in our DFT code, 5 runs (116 atoms): 104 to 206 s each on 16 vCPUs (AMD EPYC, Intel Xeon).", "rev-vdW-DF2 single point on a slab in our DFT code, with a search for lower electronic states, 4 runs (116 to 126 atoms): 42 to 582 s each on 16 vCPUs (AMD EPYC, Intel Xeon).", "a search for a fragment's poses with the learned potential PET-MAD (126 atoms): 755 s on 16 vCPUs (Intel Xeon).", "a search for a step's saddles with the learned potential PET-MAD (126 atoms): 913 s on 16 vCPUs (AMD EPYC).", "rev-vdW-DF2 search for a saddle and its ends in our DFT code, with the learned potential PET-MAD choosing the steps (126 atoms): 1,332 s on 16 vCPUs (Intel Xeon).", "r²SCAN+rVV10 single point on a slab in our DFT code, with a search for lower electronic states, 2 runs (116 to 126 atoms): 243 to 409 s each on 16 vCPUs (AMD EPYC, Intel Xeon).", "optB88-vdW single point on a slab in our DFT code, with a search for lower electronic states, 2 runs (116 to 126 atoms): 49 to 113 s each on 16 vCPUs (AMD EPYC, Intel Xeon).", "RPBE single point on a slab in our DFT code, with a search for lower electronic states, 2 runs (116 to 126 atoms): 33 to 36 s each on 16 vCPUs (AMD EPYC).", "rev-vdW-DF2 force constants of an adsorbate by finite differences in our DFT code, 2 runs (126 atoms): 616 to 1,784 s each on 16 vCPUs (AMD EPYC, Intel Xeon)."]}